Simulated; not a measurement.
{"formula": "Sc4Ir2Ag", "space_group": "R-3m", "property": "Mössbauer parameters", "of": {"nucleus": "193Ir"}, "method": {"name": "r²SCAN", "program": "dft", "known_error": "These runs use's own PAW data, which differ from the ground state's."}, "notes": ["Spin–orbit coupling is left out, which can move the gradients at and beside Ir. In our tests it moved some heavy elements' by next to nothing, and Bi's in Bi₂Se₃ by over half."], "values": {"sites": {"Ir": {"isomer_shift_mm_per_s": 2.39, "quadrupole_splitting_mm_per_s": 0.61, "Vzz_1e21_V_per_m2": 3.99, "asymmetry": 0, "Vzz_axis": "along c (towards a neighbouring Sc)"}}}, "structure": {"cell": {"a": 4.603, "c": 22.129}, "sites": [["Sc", "6c", 0, 0, 0.1302], ["Sc", "6c", 0, 0, 0.3816], ["Ir", "6c", 0, 0, 0.2518], ["Ag", "3a", 0, 0, 0]], "relaxed_in": "r²SCAN", "starting_structure": "a calculated one from the Alexandria database"}, "ground_state": {"method": "r²SCAN", "program": "dft", "energy_above_hull_meV_per_atom": 7, "magnetic_order": "none"}, "notes_on_the_results": {"notes": ["The parameters are for atoms at rest. Velocities are for the γ ray of 73 keV. The splitting has the sign of eQVzz, for the ground level's tabulated quadrupole moment Q of +751 mb (Stone, IAEA, INDC(NDS)-0833, 2021).", "By Löwdin's projections in the DFT code, Ir's d orbitals hold 8.21 electrons, and dxy + dx²−y² − (dxz + dyz)/2 − dz² is +0.01, with z along the axis of Vzz. These counts move charge from anions to cations, so they compare only between sites with like neighbours, and to about 0.03 electron. A positive imbalance makes Vzz more positive, but uneven p orbitals, which aren't counted, often outweigh it.", "The isomer shift is against Ir metal, from the density at the nucleus by a straight line that is fitted to the measured shifts of 7 sites. So few sites make the known error itself unsure, and five of them are complex ions, which we calculated in salts of our own choice."]}, "run_times": {"this_property": ["r²SCAN single point with electric field gradients (7 atoms, 2,916 k-points): 50 s on 4 vCPUs (Intel Xeon).", "r²SCAN single point with electric field gradients on a coarser k-mesh as a check (7 atoms, 1,372 k-points): 54 s on 4 vCPUs (Intel Xeon).", "r²SCAN single point (7 atoms, 864 k-points): 18 s on 4 vCPUs (AMD EPYC).", "Together these used 8.1 vCPU-minutes."]}}